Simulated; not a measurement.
{"formula": "LiAgSO4", "space_group": "I-4", "property": "band gap", "method": {"name": "HSE06, without phonons or spin–orbit coupling, but for the values that name the coupling", "program": "dft", "known_error": "In our tests on crystals other than halides to which it gave 4 to 6 eV, HSE06 missed 14 measured band gaps by 0.4 eV on average, nearly always too narrow, and 28 edges of absorption by as much, either way."}, "notes": ["Coordinates of k are in the reciprocal axes of the conventional cell."], "structure": {"cell": {"a": 5.1, "c": 7.489}, "sites": [["Li", "2a", 0, 0, 0], ["Ag", "2b", 0, 0, 0.5], ["S", "2c", 0, 0.5, 0.25], ["O", "8g", 0.1286, 0.2982, 0.1373]], "relaxed_in": "r²SCAN", "starting_structure": "a calculated one from the Alexandria database"}, "values": {"band_gap_eV": 4.68, "gap_type": "indirect", "valence_top_at": "zone-boundary point k = (0, 0, 1)", "conduction_bottom_at": "Γ", "least_direct_gap_eV": 5.28, "least_direct_gap_at": "Γ", "band_gap_with_spin_orbit_eV": 4.63}, "ground_state": {"method": "r²SCAN", "program": "dft", "energy_above_hull_meV_per_atom": 20, "band_gap_eV": 3.28, "magnetic_order": "none"}, "notes_on_the_results": {"notes": ["The gap with spin–orbit coupling is HSE06's, less the 0.05 eV that the coupling takes from the gap in r²SCAN on this structure."]}, "run_times": {"this_property": ["HSE06 single point (7 atoms, 4×4×4 k-mesh): 6 s on 16 vCPUs (Intel Xeon).", "r²SCAN+SOC single point with band energies (7 atoms, 5×5×5 k-mesh, with a search for the band edges over many further k-points): 9 s on 16 vCPUs (Intel Xeon).", "Together these used 4.0 vCPU-minutes.", "Of these, the runs added for a study of the band edges with spin–orbit coupling (methods run: r²SCAN+SOC) used 2.4 vCPU-minutes.", "A calculation may also rest on runs that weren't added for it."]}}